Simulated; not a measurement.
{"formula": "HfGeTe4", "space_group": "Cmc2_1", "property": "band gap's change with temperature", "method": {"name": "the non-adiabatic theory of Allen, Heine and Cardona, with r²SCAN's electrons and harmonic phonons from displaced atoms in a supercell", "program": "VASP 6.6.1, with our DFT code for the Born charges, the electronic permittivity and the expansion's effect on the gap; UPET 0.3.1 for the learned potentials; phonopy 4.13.0 to test the phonons; and our own scripts for the force constants, the longest polar waves, Fröhlich's estimate and the expansion", "known_error": "In our tests on tetrahedral group IV, III–V and II–VI semiconductors, 12 slopes near 300 K were typically 12% off measurement, mostly too gentle, and 15 zero-point shifts 40% off (most against the values in Miglio et al., arXiv:2011.12765), mostly too large in size, but other crystals may err far more: in LiH the method missed nearly all of the gap's measured fall from 0 to 300 K."}, "notes": ["Each shift, and each change of the cell, is from the static crystal, whose atoms are at rest. A band edge's shift is positive upward in energy. The edges' wave vectors are the ground state's, and a real or warm crystal may order its valleys otherwise. Excitons, spin–orbit coupling and the phonons' anharmonicity are left out.", "The thermal expansion is by the quasi-harmonic approximation to first order, in the learned potential PET-OMAD, on a structure that the potential relaxed and DFT didn't. Its strains are put on the cell that is given, and DFT gives their effect on the gap.", "That expansion may be far off, as the learned potential that gives it has no dispersion, which layers, chains and molecules need.", "The phonons were calculated in one supercell, of 72 atoms and with one wave vector for its electrons, and interpolated to a mesh of 18×18×8, with a correction for longer polar waves.", "With Te and Hf, spin–orbit coupling can change an edge and its shift.", "The vibrations are calculated without rVV10, in the cell that was relaxed with it.", "In our tests on layered HfS₂ and MoSe₂, the gap's fall from 0 to 300 K at a fixed lattice was a fifth and a half of the measured one (PMC9502516 and PMC8978178), and the expansion made both misses larger.", "Fröhlich's binding, αħω, is what the field of the polar phonons alone would give a carrier at its band edge, and is only for comparison. Its mass is the square of the mean of √m over directions and over the edge's bands, a polar phonon's energy from the edge.", "A band edge's k is in the reciprocal vectors of the cell that is given.", "The remaining notes are on the crystal's structure and ground state.", "With spin–orbit coupling a gap in r²SCAN+rVV10 is usually too narrow, so it needn't be nearer the real one than the gap without."], "caution": "Some of these results are doubtful; see the notes after them.", "structure": {"cell": {"a": 3.996, "b": 16.154, "c": 11.028}, "sites": [["Hf", "4a", 0, 0.1531, 0], ["Ge", "4a", 0, 0.2716, 0.1893], ["Te", "4a", 0, 0.1208, 0.7276], ["Te", "4a", 0, 0.2231, 0.4237], ["Te", "4a", 0, 0.3982, 0.6869], ["Te", "4a", 0, 0.4805, 0.4696]], "relaxed_in": "r²SCAN+rVV10", "starting_structure": "a measured one from the Crystallography Open Database"}, "values": {"slope_at_300_K_meV_per_K": null, "zero_point_shift_meV": null, "shift_at_300_K_meV": null, "change_from_0_to_300_K_meV": null, "band_gap_at_300_K_in_r²SCAN+rVV10_eV": null, "by_vibrations_at_a_fixed_lattice": {"slope_at_300_K_meV_per_K": -0.2, "zero_point_shift_meV": -25, "shift_at_300_K_meV": -71}, "valence_edge_at_a_fixed_lattice": {"at": "the zone-boundary point k = (0, 1, 0)", "slope_at_300_K_meV_per_K": 0.08, "zero_point_shift_meV": 10, "shift_at_300_K_meV": 27}, "conduction_edge_at_a_fixed_lattice": {"at": "the zone-boundary point k = (0, 0, 0.5)", "slope_at_300_K_meV_per_K": -0.13, "zero_point_shift_meV": -15, "shift_at_300_K_meV": -44}, "frohlich_coupling": {"hole": 0.28, "electron": 0.25}, "frohlich_binding_meV": {"hole": 4, "electron": 4}, "frohlich_mass_m_e": {"hole": 0.42, "electron": 0.36}, "mean_electronic_permittivity": 13.3, "mean_static_permittivity": 16.4, "mean_polar_phonon_meV": 16, "mean_phonon_meV": 15, "rms_displacement_along_one_axis_pm": {"Ge": {"0 K": 4.3, "300 K": 10.1}, "Te": {"0 K": 3.9, "300 K": 10.6}, "Hf": {"0 K": 3.2, "300 K": 9.1}}}, "ground_state": {"method": "r²SCAN+rVV10", "program": "our DFT code", "energy_above_hull_meV_per_atom": 0, "band_gap_eV": 0.49, "band_gap_with_spin_orbit_eV": 0.38, "magnetic_order": "none"}, "notes_on_the_results": {"notes": ["The expansion changes the volume by +0.27% at 0 K and +1.49% at 300 K, by which temperature it has changed a by −0.04%, b by +0.98% and c by +0.54%.", "That would move the gap by +5 meV at 0 K and +26 meV at 300 K, with a slope of +0.085 meV/K.", "With that expansion the gap's shifts at 0 and 300 K would be −20 and −46 meV, with a slope of −0.119 meV/K. Those totals are too unsure to be among the values, and the shifts at a fixed lattice aren't those of a real crystal.", "Halving that mesh moves the shifts at 0 and 300 K by 5 and 0 meV, and the slope by 0.02 meV/K.", "The valence edge's shift was taken 0.04 Å⁻¹ from it, at the nearest point that the sums' meshes hold, which makes it less sure.", "In VASP's runs for the vibrations, the gap between the wave vectors of the ground state's edges is 0.50 eV before any shift.", "The modes that slide and bend the layers are therefore rough, and so is the slope, which they feed.", "The remaining notes are on the crystal's structure and ground state.", "In r²SCAN+rVV10, a gap as narrow as this crystal's is often half the real one, or less."]}, "run_times": {"this_property": ["Our DFT code, r²SCAN single point (12 atoms, 120 k-points): 31 s on 4 vCPUs (AMD EPYC).", "Our DFT code, r²SCAN DFPT permittivity and Born charges with their ground state (12 atoms, 120 k-points, further k-points of its own for the field's response): 5.6 min on 4 vCPUs (AMD EPYC 9R45).", "The learned potential PET-OMAD, relaxation, and quasi-harmonic phonons in supercells (12-atom unit cell): 84 s on 4 vCPUs (AMD EPYC).", "Our DFT code, r²SCAN+rVV10 single point, 4 runs (12 atoms, 120 k-points): 31 to 33 s each on 4 vCPUs (AMD EPYC), summing to 2.1 min.", "Our DFT code, r²SCAN+rVV10 single point with band energies, 4 runs (12 atoms, 81 k-points): from 17 s (bands at 54 k-points) to 21 s (bands at 55 k-points) on 16 vCPUs (AMD EPYC), summing to 72 s.", "Our DFT code, r²SCAN+rVV10 single point with band energies, 2 runs (12 atoms, 81 k-points, bands at 4 k-points): 21 to 23 s each on 4 vCPUs (AMD EPYC)."]}}